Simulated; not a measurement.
{"formula": "CaPdIn6", "space_group": "P4/mmm", "property": "orbital make-up of the electronic states", "method": {"name": "r²SCAN, with Löwdin's projections of the states", "program": "our DFT code", "known_error": "In our tests on 61 crystals, our DFT code and VASP agreed within 0.05 eV on a centre and 1 point on a share nine times in ten, but another choice of orbitals often changes a share by 10 to 60% of itself, and typically moves a centre by 0.1 eV, or by 0.3 for an early metal's d and 0.7 for a metal's p."}, "notes": ["Our DFT code projects the states on free atoms' orbitals, made orthogonal by Löwdin's method, and our own script averages over energy, so counts and shares are approximate.", "A shell's centre is the mean energy of the middle 80% of its filled states, over all its element's atoms, and its marks are the means around their 10% and 90% points. Its count includes its share of the bonds, so a formally empty shell has one too.", "Energies are from the Fermi level, and states are counted down to −12 eV, or −17 for In 5s and In 5p. A shell may have gaps between its marks, so its centre is a mean and needn't be a level. Weight in a distant band can pull a mark far out, and the centre too.", "Densities of states are of both spins, and are converged to about 5%, except beside narrow peaks and in dips. Those at the Fermi level are averaged over about 0.1 eV, so beside a steep edge they take in its tail.", "The rest of the states lies in shells that aren't named, such as most elements' outer s, or in no orbital, as between the atoms. Most metals' empty p shells aren't projected on, so their neighbours' counts and shares take in part of that weight.", "The empty d shell of Ca is projected on for the shares, and not for the counts.", "The d shell of Ca is wide enough to take in part of the neighbours' states, so its weight at the Fermi level can be too high.", "These states are calculated without spin–orbit coupling, which would split In 5p."], "structure": {"cell": {"a": 4.59, "c": 9.599}, "sites": [["Ca", "1a", 0, 0, 0], ["Pd", "1b", 0, 0, 0.5], ["In", "2h", 0.5, 0.5, 0.1432], ["In", "4i", 0, 0.5, 0.3362]], "relaxed_in": "r²SCAN", "starting_structure": "a calculated one from the Alexandria database"}, "values": {"filled_shells": {"Pd 4d": {"electrons_per_atom": 9.3, "centre_eV": -3.56, "lower_mark_eV": -4.8, "upper_mark_eV": -2.3}, "In 5s": {"electrons_per_atom": 1.1, "centre_eV": -5.91, "lower_mark_eV": -8.8, "upper_mark_eV": -1.8}, "In 5p": {"electrons_per_atom": 2.2, "centre_eV": -3.2, "lower_mark_eV": -7.4, "upper_mark_eV": -0.7}}, "states_at_the_fermi_level_per_eV_per_atom": 0.32, "mean_states_per_eV_per_atom_in_ranges_from_the_fermi_level": {"−1.5 to 0 eV": 0.37, "−0.3 to 0 eV": 0.34, "0 to 0.3 eV": 0.3, "0 to 1.5 eV": 0.39}, "shares_at_the_fermi_level_percent": {"In 5p": 66, "In 5s": 15, "Ca 3d": 9, "Pd 4d": 5, "the rest": 4}, "states_at_the_fermi_level_per_eV_per_atom_of_its_element": {"Ca 3d": 0.25, "Pd 4d": 0.13, "In 5s": 0.064, "In 5p": 0.29}}, "ground_state": {"method": "r²SCAN", "program": "our DFT code", "energy_above_hull_meV_per_atom": 40, "magnetic_order": "none"}, "notes_on_the_results": {"notes": ["Within 1.5 eV of the Fermi level the density of states, per eV and atom and averaged over about 0.1 eV, is highest (0.53) at the upper end of that range. Within 1.5 eV of the Fermi level it is lowest (0.25) at +0.35 eV."]}, "run_times": {"this_property": ["Our DFT code, r²SCAN single point with density of states, 2 runs (8 atoms, 256 k-points, 1,372-point k-mesh for the density of states): 10 to 12 s each on 16 vCPUs (AMD EPYC).", "Of these, the runs added for the analysis of the shells (methods run: r²SCAN) used 2.7 vCPU-minutes.", "Of these, the runs added for the analysis of the Fermi level (methods run: r²SCAN) used 3.2 vCPU-minutes.", "A calculation may also rest on runs that weren't added for it."]}}